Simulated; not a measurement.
{"formula": "CsPO2S", "space_group": "P-1", "property": "surface energy and band edges", "of": {"face": "(0 0 1)", "termination": "S, with Cs at 0.32 Å beneath it as cut"}, "method": {"name": "r²SCAN+rVV10 on a slab, with HSE06 for the band edges that are marked so", "program": "dft", "known_error": "In our tests on ten faces, ionisation energies were on average 0.4 eV off in HSE06 and 0.8 in r²SCAN, and up to 1.1 and 1.7 too low (MgO), and seven faces' affinities 0.3 and 0.4 eV off on average, and up to 0.9 and 1.2; the surface energy is untested."}, "notes": ["The cut breaks 10.3 Cs–S (3.61 to 3.72 Å) and 3.4 Cs–O (3.30 Å) bonds per nm², for the two new faces together.", "The slab is bare and stoichiometric. A learned potential (PET-OMat) chose its cut and starting positions, from which r²SCAN+rVV10 relaxed it, with its middle held. A reconstruction may have been missed.", "The remaining notes are on the crystal's structure and ground state.", "The gap in r²SCAN+rVV10 is typically 20 to 30% too narrow, by our tests."], "structure": {"cell": {"a": 7.616, "b": 7.843, "c": 8.548, "alpha": 83.96, "beta": 65.77, "gamma": 76.32}, "sites": [["Cs", "2i", 0.1475, 0.168, 0.129], ["Cs", "2i", 0.3387, 0.6368, 0.3411], ["P", "2i", 0.2129, 0.197, 0.5832], ["P", "2i", 0.4232, 0.9065, 0.7322], ["O", "2i", 0.0845, 0.1873, 0.4945], ["O", "2i", 0.2425, 0.0073, 0.6792], ["O", "2i", 0.4369, 0.2001, 0.4456], ["O", "2i", 0.4799, 0.965, 0.2368], ["S", "2i", 0.1388, 0.3915, 0.7403], ["S", "2i", 0.3218, 0.7359, 0.9126]], "relaxed_in": "r²SCAN+rVV10", "starting_structure": "a calculated one from the Materials Project", "slab": {"atoms": 60, "thickness_A": 23.4, "surface_cell": {"a": 7.62, "b": 7.84, "gamma": 76.3}}}, "values": {"surface_energy_J_per_m2": 0.2, "ionisation_energy_eV": 5.8, "electron_affinity_eV": 1.02, "ionisation_energy_hse06_eV": 6.29, "electron_affinity_hse06_eV": 0.74, "gap_at_face_eV": 4.77, "tensile_surface_stress_averaged_over_directions_N_per_m": 0.1, "outer_atoms_move_out_from_slab_middle_A": {"S": 0.04}}, "ground_state": {"method": "r²SCAN+rVV10", "program": "dft", "energy_above_hull_meV_per_atom": 15, "magnetic_order": "none"}, "run_times": {"this_property": ["The learned potential PET-OMat, first guess at the structure, which DFT may not use (20 atoms): 13 s on 4 vCPUs (AMD EPYC).", "The learned potential PET-OMat, screening and relaxations of candidate slabs, 3 runs (at most 128 atoms): from 94 s (1 face) to 9.9 min (15 faces) on 16 vCPUs, summing to 14 min.", "r²SCAN+rVV10 relaxation in a fixed cell, 6 runs (cell with vacuum): from 24 s (60 atoms, 6 k-points, 5 steps) to 80 s (60 atoms, 6 k-points, 8 steps) on 16 vCPUs, summing to 5.0 min.", "r²SCAN+rVV10 single point, 12 runs: from 6 s (20 atoms, 36 k-points) to 38 s (60 atoms, 9 k-points, cell with vacuum) on 16 vCPUs, summing to 3.0 min.", "r²SCAN+rVV10 single point with band energies, 4 runs: from 17 s (20 atoms, 3×3×3 k-mesh, bands at 1 k-point) to 88 s (60 atoms, 9 k-points, bands at 20 k-points, cell with vacuum) on 16 vCPUs, summing to 3.1 min.", "r²SCAN+rVV10 single point with band energies (20 atoms, 18 k-points, bands at 1 k-point): 17 s on 4 vCPUs (Intel Xeon).", "HSE06 single point with band energies (20 atoms, 18 k-points, bands at 1 k-point): 12 s on 16 vCPUs (AMD EPYC).", "HSE06 single point, 3 runs (40 atoms, 4 k-points, cell with vacuum): 34 to 63 s each on 16 vCPUs, summing to 2.5 min.", "Together these used 7.3 vCPU-hours.", "These runs were for 3 cuts of its faces together."]}}